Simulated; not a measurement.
{"formula": "Zr2Co3Ge2", "space_group": "R3m", "property": "plasma frequency and Fermi velocity", "method": {"name": "r²SCAN", "program": "The DFT code and BoltzTraP2 26.3.1", "known_error": "In our tests on 28 metals, its plasma frequencies missed the measured ones by 13% in the median and were mostly too high, most of all in the magnets Fe and FeSn, at 1.7 and 2.6 times the measured."}, "notes": ["BoltzTraP2 interpolated the bands from 732 irreducible k-points. The sums over the Fermi surface are at 300 K, without spin–orbit coupling, averaged over magnetic domains. The plasma frequency is Drude's, unscreened. All electrons are taken to have one mean free path λ, which isn't calculated. Correlations that make electrons heavier are left out.", "These are the figures of the magnetic order that is given, and can change much with that order.", "The remaining notes are on the crystal's structure and ground state.", "r²SCAN puts the magnetic metals Cr, Fe and Co too low in energy beside many of their compounds, so one that has been made can seem unstable, most of all where that element is among its competing phases.", "r²SCAN can give a metal moments that are too large, or that the real one lacks, and can choose the wrong order."], "caution": "The crystal's structure or ground state is in some doubt; see the notes after the results.", "values": {"plasma_frequency_eV": 1.79, "rms_fermi_velocity_1e5_m_per_s": 1.74, "resistivity_times_mean_free_path_1e-16_ohm_m2": 28.1, "lowest_plasma_frequency_eV": 1.66, "highest_plasma_frequency_eV": 1.85, "resistivity_times_mean_free_path_along_best_axis_1e-16_ohm_m2": 26.4, "resistivity_times_mean_free_path_along_worst_axis_1e-16_ohm_m2": 32.2}, "structure": {"cell": {"a": 4.196, "c": 20.552}, "sites": [["Zr", "3a", 0, 0, 0], ["Zr", "3a", 0, 0, 0.4887], ["Co", "3a", 0, 0, 0.1227], ["Co", "3a", 0, 0, 0.6168], ["Co", "3a", 0, 0, 0.8721], ["Ge", "3a", 0, 0, 0.2471], ["Ge", "3a", 0, 0, 0.7434]], "relaxed_in": "r²SCAN", "starting_structure": "a calculated one from the Open Quantum Materials Database"}, "ground_state": {"method": "r²SCAN", "program": "dft", "energy_above_hull_meV_per_atom": 100, "magnetic_order": "antiferromagnetic"}, "notes_on_the_results": {"notes": ["The plasma frequency is 1.85 eV in the ab plane and 1.66 along c, with a root mean square of 1.79. On their own k-mesh, these sums have 0.60 states per eV and atom at the Fermi level.", "The resistivity times λ is 26.4 × 10⁻¹⁶ Ω m² in the ab plane and 32.2 along c, with a harmonic mean of 28.1.", "The remaining notes are on the crystal's structure and ground state.", "In its magnetic order, a distortion strains the crystal by up to 0.5% and shifts atoms by up to 0.03 Å, which is averaged out in the structure that is given."]}, "run_times": {"this_property": ["r²SCAN single point with band energies, 6 runs (14 atoms, 432 k-points, spin-polarised): from 41 s (bands at 104 k-points) to 3.5 min (bands at 366 k-points) on 16 vCPUs, summing to 10 min.", "BoltzTraP2, band interpolation and Boltzmann transport, 3 runs (14 atoms, 10 bands): from 4 s (104 irreducible k-points) to 9 s (732 irreducible k-points) on 4 vCPUs (Intel Xeon), summing to 17 s.", "Together these used 2.8 vCPU-hours."]}}